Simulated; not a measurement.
{"formula": "MoCr3Ga2C2", "space_group": "P3m1", "property": "plasma frequency and Fermi velocity", "method": {"name": "r²SCAN", "program": "The DFT code and BoltzTraP2 26.3.1", "known_error": "In our tests on 28 metals, its plasma frequencies missed the measured ones by 13% in the median and were mostly too high, most of all in the magnets Fe and FeSn, at 1.7 and 2.6 times the measured."}, "notes": ["BoltzTraP2 interpolated the bands from 720 irreducible k-points. The sums over the Fermi surface are at 300 K, without spin–orbit coupling. The plasma frequency is Drude's, unscreened. All electrons are taken to have one mean free path λ, which isn't calculated. Correlations that make electrons heavier are left out.", "These are the figures of the magnetic order that is given, and can change much with that order.", "The remaining notes are on the crystal's structure and ground state.", "r²SCAN puts the magnetic metals Cr, Fe and Co too low in energy beside many of their compounds, so one that has been made can seem unstable, most of all where that element is among its competing phases.", "r²SCAN can give a metal moments that are too large, or that the real one lacks, and can choose the wrong order."], "caution": "The crystal's structure or ground state is in some doubt; see the notes after the results.", "structure": {"cell": {"a": 2.986, "c": 12.729}, "sites": [["Mo", "1a", 0, 0, 0], ["Cr", "1a", 0, 0, 0.3355], ["Cr", "1b", "1/3", "2/3", 0.4971], ["Cr", "1b", "1/3", "2/3", 0.8227], ["Ga", "1a", 0, 0, 0.6606], ["Ga", "1b", "1/3", "2/3", 0.1684], ["C", "1c", "2/3", "1/3", 0.4165], ["C", "1c", "2/3", "1/3", 0.9022]], "relaxed_in": "r²SCAN", "starting_structure": "a calculated one from the Open Quantum Materials Database"}, "values": {"plasma_frequency_eV": 2.26, "rms_fermi_velocity_1e5_m_per_s": 3.3, "resistivity_times_mean_free_path_1e-16_ohm_m2": 35.1, "lowest_plasma_frequency_eV": 1.02, "highest_plasma_frequency_eV": 2.67, "resistivity_times_mean_free_path_along_best_axis_1e-16_ohm_m2": 25.5, "resistivity_times_mean_free_path_along_worst_axis_1e-16_ohm_m2": 142, "spin_polarisation_of_current_percent": 0}, "ground_state": {"method": "r²SCAN", "program": "dft", "energy_above_hull_meV_per_atom": 1, "magnetic_order": "ferrimagnetic", "kind_of_order_is_decided_in_this_method": false}, "notes_on_the_results": {"notes": ["The plasma frequency is 2.67 eV in the ab plane and 1.02 along c, with a root mean square of 2.26.", "The resistivity times λ is 25.5 × 10⁻¹⁶ Ω m² in the ab plane and 142 along c, with a harmonic mean of 35.1.", "The mean plasma frequency is 1.59 eV for the majority spin and 1.60 eV for the minority spin, which add in squares. In these sums the two spins have 0.16 and 0.06 states per eV and atom, with root-mean-square velocities of 2.71 and 4.60 × 10⁵ m/s. With one relaxation time, the current's spin polarisation is 0%.", "The remaining notes are on the crystal's structure and ground state.", "The magnetic order is undecided, since the lowest states are too close to rank with confidence."]}, "run_times": {"this_property": ["r²SCAN single point with band energies, 5 runs (8 atoms, 1,156 k-points, spin-polarised): from 18 s (bands at 101 k-points) to 47 s (bands at 720 k-points) on 16 vCPUs (AMD EPYC), summing to 2.4 min.", "BoltzTraP2, band interpolation and Boltzmann transport, 3 runs (8 atoms, 8 bands): from 8 s (101 irreducible k-points) to 11 s (720 irreducible k-points) on 4 vCPUs (AMD EPYC), summing to 27 s.", "Together these used 40 vCPU-minutes."]}}